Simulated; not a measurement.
{"formula": "Li2ZrSe3", "space_group": "C2/m", "property": "effective masses", "method": {"name": "r²SCAN without spin–orbit coupling or phonons, as the bare bands' conductivity masses, averaged over each edge's carriers at 300 K", "program": "The DFT code and BoltzTraP2 26.3.1", "known_error": "In our tests against HSE06 with spin–orbit coupling, r²SCAN's mean masses were 8% off for the electrons of 12 semiconductors and 13% off for the holes of nine, which were mostly too light."}, "notes": ["A carrier's mass is the harmonic mean over directions.", "The distance to the next band is the least at one k-point, among the states within 0.1 eV of the edge.", "Coordinates of k are in the reciprocal axes of the conventional cell.", "The remaining notes are on the crystal's structure and ground state.", "The gap in r²SCAN is typically 20 to 30% too narrow, by our tests."], "structure": {"cell": {"a": 6.715, "b": 11.627, "c": 6.762, "beta": 109.43}, "sites": [["Li", "2a", 0, 0, 0], ["Li", "2d", 0, 0.5, 0.5], ["Li", "4g", 0, 0.3318, 0], ["Zr", "4h", 0, 0.1668, 0.5], ["Se", "4i", 0.2365, 0, 0.7455], ["Se", "8j", 0.247, 0.1721, 0.2578]], "relaxed_in": "r²SCAN", "starting_structure": "a calculated one from the Alexandria database"}, "values": {"electron_mass_mₑ": 0.6, "electron_masses_by_direction_mₑ": {"along b": 0.43, "at 6° from [101]": 0.49, "at 6° from [10−1]": 1.5}, "electron_density_of_states_mass_mₑ": 0.68, "effective_density_of_conduction_states_at_300_K_per_cm3": 1.4e+19, "conduction_bottom_at": "zone-boundary point k = (0, 1, 0)", "distance_to_the_next_conduction_band_eV": 0.39, "hole_mass_mₑ": 0.71, "hole_masses_by_direction_mₑ": {"along b": 0.58, "along a": 0.59, "normal to the ab plane": 1.2}, "hole_density_of_states_mass_mₑ": 1.6, "effective_density_of_valence_states_at_300_K_per_cm3": 4.9e+19, "valence_top_at": "Γ", "distance_to_the_next_valence_band_eV": 0.0}, "ground_state": {"method": "r²SCAN", "program": "dft", "energy_above_hull_meV_per_atom": 0, "magnetic_order": "none"}, "run_times": {"this_property": ["r²SCAN single point with band energies (12 atoms, 32 k-points, bands at 68 k-points): 25 s on 4 vCPUs (Intel Xeon).", "r²SCAN single point with band energies, 4 runs (12 atoms, 32 k-points): from 11 s to 22 s (both of those: bands at 320 k-points) on 16 vCPUs, summing to 71 s.", "BoltzTraP2, band interpolation and Boltzmann transport (12 atoms, 6 bands, 580 irreducible k-points): 10 s on 4 vCPUs (AMD EPYC).", "Together these used 21 vCPU-minutes."]}}